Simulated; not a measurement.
{"step": "cyclo[C(CHCH3)CH(O)CHCHCH]* + O* → cyclo[C(CHCH2)CH(O)CHCHCH]* + OH*", "face": "Rh(100)", "about": "Part of a network of reactions for the thermal atomic layer deposition of Rh on itself. The slab was cut from the crystal at rev-vdW-DF2's lattice (a = 3.811 Å), and is 7.6 Å thick, with its lowest 60% of atoms held. In rev-vdW-DF2 its surface energy is 14% above that of the lowest face that was tried, (111). In rev-vdW-DF2's tests of this slab with Cl, CO and an adatom, a finer k-mesh than the energies' moved an energy of adsorption by up to 0.01 eV (0.6%), a wider cell (where the site was the same) by 0.007 eV (0.4%), and more held layers by 0.02 eV (1.1%), where the percentages are of those energies' mean size.", "method": "Plane-wave PAW DFT in our DFT code. rev-vdW-DF2 made the structures and vibrations, from starts that learned potentials proposed, and r²SCAN+rVV10, optB88-vdW and RPBE are single points on those structures. optB88-vdW is close kin to rev-vdW-DF2, so their agreement shows little, and RPBE has no dispersion, so it binds large fragments too weakly. A star marks what is adsorbed. Each fragment is alone in its cell on a clean face, where a film that grows is crowded and rough. Energies are electronic, with no zero-point energy unless they say so. The slab is Rh80, with its lowest 48 atoms held, in a cell of 1.16 nm² by 25 Å, with a dipole correction. Its k-mesh is 2×2 shifted for structures and 3×3 for energies, which are extrapolated from a Gaussian smearing of 0.2 eV. Each energy had a search for lower electronic states. rev-vdW-DF2's also tested for a magnet, and the other methods have spin only where it found one. Wavenumbers are with the slab held still, so by the reduced mass the stretch of a bond to one of its atoms is too low, by up to about half where that atom is much the lighter. Reactants and products are each at their lowest found, and apart, from runs that aren't among those timed here. Atoms count as bonded within 1.22 times the sum of their covalent radii plus 0.1 Å, and hollows of different stacking aren't told apart.", "search": "The learned potential PET-MAD began 18 scans and 40 guesses with the bonds half made, and refined the lowest, which it also tried at 24 other places. Another learned potential climbed from 32 copies of the lowest tops. DFT tried 4 of the lowest paths, and a lower one may exist. Moves between sites and conformers are taken to be faster than the step. One calculator jumped between all these structures, which is the likely cause of any warning on its trajectory's energy.", "known_errors": ["Against 15 barriers of small molecules on Ru, Rh, Ir and NiAl, derived from measurements (three are those of functionals that match molecular beams, one of them RPBE), the mean absolute error was 0.41 eV (46% of the mean size) in rev-vdW-DF2, 0.50 (55%) in r²SCAN+rVV10, 0.35 (39%) in optB88-vdW and 0.16 (18%) in RPBE. On average rev-vdW-DF2 put the 7 from the gas 0.56 eV (77%) too low, the 5 splittings on the surface 0.29 eV (31%) too low and the 3 recombinations 0.28 eV (22%) too high. In rev-vdW-DF2, 29 differences between them of over 0.2 eV (0.87 on average) were 58% off, and 86% had the right sign. So rev-vdW-DF2 missed our pass mark (0.2 eV and 25%, with differences under 50% off and 85% right in sign). RPBE met it. Trends between faces are barely tested. No measured case had a halogen, a precursor or a large ligand, or was on Mo or a silicide.", "A random 162 steps were searched again on PET-MAD alone, about three times as hard and from another seed. In rev-vdW-DF2 its top was over 0.1 eV lower (about 14% of a typical barrier) in 24, and that much higher in 11. Only 10 of the lower ones were converged saddles that lead to the products, and those were at most 0.5 eV lower.", "As a test of the program alone, VASP made r²SCAN+rVV10 single points on the same structures for 1099 steps of smaller fragments without spin. Its barriers differed from our DFT code's by a mean 0.004 eV (0.6% of their mean size), and by at most 0.03."], "outcome": "The top is a saddle that was converged on DFT's forces, with a negative curvature along its mode. DFT relaxations from its two sides gave the structures before and after it. Those could stop at 0.05 eV/Å, so either may be a shelf and no true minimum.", "top_above_the_reactants_eV": {"rev-vdW-DF2": 1.03, "r²SCAN+rVV10": 1.07, "optB88-vdW": 1.03, "RPBE": 1.09, "range": "0.06 eV, 6% of their mean size (0.04 eV without RPBE)"}, "reaction_energy_eV": {"rev-vdW-DF2": -0.38, "r²SCAN+rVV10": -0.41, "optB88-vdW": -0.34, "RPBE": -0.33, "range": "0.08 eV, 22% of their mean size (0.07 eV without RPBE)", "signs": "agree"}, "rates": {"about": "By transition-state theory, at kT/h over the highest in free energy of the top and the two sides, with no tunnelling, diffusion or count of equivalent paths. Where two fragments meet, a constant is per site, and is to be multiplied by both coverages. The adsorbate's atoms vibrate harmonically on a rigid slab, with imaginary modes and those under 50 cm⁻¹ raised to that, which understates the entropy of what is loosely bound.", "°C": [200, 300, 400], "forward": {"rev-vdW-DF2_zero_point_change_to_the_top_eV": -0.1, "rev-vdW-DF2_prefactor_over_the_top_at_300_°C_per_s": "1.4e+12", "log10_rate_constant_per_s": {"rev-vdW-DF2": [2.3, 4.1, 5.3], "r²SCAN+rVV10": [1.8, 3.6, 4.9], "optB88-vdW": [2.3, 4.0, 5.3], "RPBE": [1.7, 3.5, 4.8], "range": [0.6, 0.6, 0.5], "range_without_RPBE": [0.5, 0.5, 0.4]}}, "backward": {"rev-vdW-DF2_zero_point_change_to_the_top_eV": -0.12, "rev-vdW-DF2_prefactor_over_the_top_at_300_°C_per_s": "4.4e+12", "log10_rate_constant_per_s": {"rev-vdW-DF2": [-1.1, 1.4, 3.1], "r²SCAN+rVV10": [-1.9, 0.7, 2.5], "optB88-vdW": [-0.7, 1.6, 3.3], "RPBE": [-1.3, 1.2, 2.9], "range": [1.2, 0.9, 0.8], "range_without_RPBE": [1.2, 0.9, 0.8]}}}, "in_rev-vdW-DF2": {"apart": {"cyclo[C(CHCH3)CH(O)CHCHCH]*": "C to 1 Rh (×5); O to 1 Rh", "O*": "O to 4 Rh", "cyclo[C(CHCH2)CH(O)CHCHCH]*": "C to 1 Rh (×6); O to 1 Rh", "OH*": "O to 2 Rh"}, "along_the_path": {"before": {"eV_against_the_top_on_the_structures_mesh": -0.72, "parting_C1–H3_Å": 1.1, "forming_H3–O17_Å": 2.41, "bonded": "C to 1 Rh (×4); C to 2 Rh; O to 2 Rh; O to 4 Rh"}, "top": {"eV_against_the_top_on_the_structures_mesh": 0.0, "parting_C1–H3_Å": 1.34, "forming_H3–O17_Å": 1.26, "bonded": "C to 1 Rh (×4); O to 2 Rh; O to 3 Rh"}, "after": {"eV_against_the_top_on_the_structures_mesh": -1.22, "parting_C1–H3_Å": 4.17, "forming_H3–O17_Å": 0.98, "bonded": "C to 1 Rh (×5); O to 2 Rh (×2)"}}, "at_the_top": {"bonds_to_the_slab_Å": {"C7–Rh(s)": [2.22], "C8–Rh(s)": [2.14], "C10–Rh(s)": [2.21], "C12–Rh(s)": [2.1], "O16–Rh(s)": [2.06, 2.16], "O17–Rh(s)": [2.05, 2.17, 2.27]}, "own_bonds_Å": {"C1–H3": 1.34, "C1–C5": 1.41, "C5–C7": 1.42, "C7–C8": 1.45, "C8–C10": 1.48, "C10–C12": 1.44, "C7–C14": 1.53, "C12–C14": 1.52, "C14–O16": 1.43}, "bader_charge_e": -1.17, "bader_charges_e": {"C1": -0.14, "C5": -0.02, "C7": -0.09, "C8": -0.09, "C10": -0.1, "C12": -0.09, "C14": 0.5, "O16": -0.93, "O17": -0.88}, "work_function_eV": {"clean": 5.37, "with_it": 4.43}, "d_band_centre_of_the_bonded_atoms_when_clean_eV": -1.7, "largest_move_of_a_slab_atom_Å": 0.19, "wavenumbers_cm-1": "1289i 81 119 126 174 230 243 285 328 339 359 376 409 466 478 555 562 583 613 645 721 778 791 833 846 901 924 950 952 979 1009 1042 1125 1192 1208 1234 1247 1253 1269 1277 1313 1349 1414 1503 2842 2993 3011 3015 3027 3071 3083", "structure_Å": "C1 0.00 0.00 3.33; H2 -0.93 0.10 3.90; H3 -0.21 0.85 2.31; H4 0.86 0.54 3.75; C5 0.25 -1.27 2.77; H6 -0.58 -1.99 2.69; C7 1.52 -1.71 2.30; C8 1.91 -3.10 2.08; H9 1.31 -3.95 2.44; C10 3.38 -3.15 2.07; H11 3.92 -4.06 2.38; C12 3.91 -1.83 2.18; H13 4.90 -1.62 2.60; C14 2.77 -0.86 2.46; H15 2.84 -0.50 3.51; O16 2.75 0.33 1.65; O17 -0.26 1.49 1.22; Rh(s) 1.26 -2.33 0.18; Rh(s) 4.04 -2.31 0.13; Rh(s) 1.27 0.44 0.09; Rh(s) 4.06 0.40 0.06; Rh(s) -1.45 0.35 -0.01; Rh(s) -1.38 3.07 0.05"}}, "run_times": ["a search for a fragment's poses with the learned potential PET-MAD (96 atoms): 913 s on 16 vCPUs (AMD EPYC).", "a search for a step's saddles with the learned potential PET-MAD (97 atoms): 2,328 s on 16 vCPUs (AMD EPYC).", "rev-vdW-DF2 search for a saddle and its ends in our DFT code, with the learned potential PET-MAD choosing the steps, 2 runs (97 atoms): 1,162 to 2,753 s each on 16 vCPUs (Intel Xeon).", "rev-vdW-DF2 relaxation of a slab in our DFT code (80 atoms): 67 s on 16 vCPUs (Intel Xeon).", "rev-vdW-DF2 single point on a slab in our DFT code, with a search for lower electronic states, 3 runs (80 to 97 atoms): 36 to 573 s each on 16 vCPUs (AMD EPYC).", "r²SCAN+rVV10 single point on a slab in our DFT code, with a search for lower electronic states, 2 runs (80 to 97 atoms): 157 to 626 s each on 16 vCPUs (AMD EPYC, Intel Xeon).", "optB88-vdW single point on a slab in our DFT code, with a search for lower electronic states, 2 runs (80 to 97 atoms): 82 to 129 s each on 16 vCPUs (AMD EPYC, Intel Xeon).", "RPBE single point on a slab in our DFT code, with a search for lower electronic states, 2 runs (80 to 97 atoms): 111 to 153 s each on 16 vCPUs (Intel Xeon).", "searches for saddles and their ends with a learned potential, and not DFT (97 atoms): 19 s on one shared H100.", "rev-vdW-DF2 force constants of an adsorbate by finite differences in our DFT code, 3 runs (97 atoms): 605 to 1,205 s each on 16 vCPUs (AMD EPYC, Intel Xeon)."]}